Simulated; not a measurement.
{"material": "amorphous Ti₁O₁.₇₁N₀.₁₉ on Ge₇Sn", "family": "amorphous insulators on silicon, germanium and other cubic channels", "design": {"channel": "Ge7Sn", "host": "Ti", "guest": null, "share": 0.5, "nitrogen": 0.1}, "what": "one periodic stack of amorphous Ti₁O₁.₇₁N₀.₁₉ and Ge₇Sn(001), with two interfaces", "formula": "Sn12Ti46Ge76N10O93", "method": "A stack is periodic, with two abrupt interfaces on Ge₇Sn(001), and has no native oxide, interlayer, hydrogen or fixed charge. The insulator has just enough extra anions to take the electrons of the faces' cut bonds. The channel is an unstrained, ordered cell of eight atoms, and not a random alloy. The insulator was melted and quenched between the faces by the learned potential PET-MAD, with every mass set to 25 u, under restraints that keep the channel whole, its back bonds free of anions, the anions apart and the film unpolarised. Then r²SCAN relaxed it for up to about eight steps at one k-point, with the channel's inner planes held, and lined up the two sides by the potentials at their atoms. The insulator's edges are medians over 6 cells of the glass alone, which PET-MAD quenched and r²SCAN relaxed. They are from PBE0 with 1/ε∞ of exact exchange, in one snapshot of PET-MAD's zero-point and 300 K vibrations. The channel's edges are HSE06's at r²SCAN's lattice, with the valence edge raised as spin–orbit coupling raises r²SCAN's. The code is our DFT code, but for the channel's lattice and spin–orbit shift and the glass's ε∞, which are VASP's.", "check_against_measurements": {"summary": "This method failed its check, against internal photoemission from one group on 12 channels and photoemission from seven groups on silicon. Between channels, a change in the insulator's conduction edge over the channel's valence edge was 0.68 eV off (root mean square), where 0.5 was allowed and predicting no change gives 0.70. A change of insulator was 0.69 eV off for electrons, against 0.64, and 0.87 for holes, against 0.92. Without silica, both were about twice as far off as predicting no change. Against internal photoemission, the conduction edges of insulators other than silica lay 0.5 eV too low on silicon, on average, and 0.5 eV too high on germanium. Barriers for holes were 0.7 eV too high on average, and Al₂O₃'s and HfO₂'s on silicon 0.9 to 2.3 eV too high. Nine of the alloy channels weren't compared, SiGe among them. The channel's gap, which the barrier for electrons subtracts, is unchecked, as are the density, the permittivity and the bonds.", "properties": {}}, "caveats": ["The potential feels no long-range field, and it sets where the ions near the interface end up, and so the interface's dipole. Melting eight pairs again in r²SCAN moved their mean barriers by up to 0.7 eV, and the standard errors leave that out.", "A stack has a gap if r²SCAN gives it over 0.3 eV at its one k-point. The others are averaged in, and the mean is unsound if they are the majority.", "By our own rule, a cell is partly crystallised if its cations' strongest Bragg peak is over half a perfect crystal's. Glassy ones have 0.15 to 0.4 of it, and some lie between.", "The hybrid's gaps of these glasses can miss those of real films by about 2 eV either way. Silica's is 9.9 eV against a measured 8.9 (Afanas'ev and Stesmans, 2000)."], "caution": "Some of these results are doubtful; see the notes after them.", "this_stack": {"electron_barrier_ev": 1.465, "hole_barrier_ev": 2.427, "r2scan_gap_at_one_k_point_ev": 0.443}, "mean_of_all_stacks": {"electron_barrier_ev": 1.299, "hole_barrier_ev": 2.593, "percent_with_a_gap": 80.0}, "partly_crystallised": false, "strongest_bragg_peak_of_the_cations": 0.249, "mean_atom_of_the_channel_faces": {"bonds_to_insulator_anions": 1.938, "bonds_to_insulator_cations": 0.125, "bonds_along_the_face": 0.125, "share_with_under_four_bonds": 0.0}, "largest_force_left_ev_angstrom": 0.055, "quench_ps": 14.7, "structure_from_learned_potential": {"lattice_angstrom": [[11.592, 0.0, 0.0], [0.0, 11.592, 0.0], [0.0, 0.0, 30.983]], "sites_fractional": [["Ge", 0.04, 0.0378, 0.4765], ["Ge", 0.2239, 0.2345, 0.4695], ["Ge", 0.0382, 0.5138, 0.4725], ["Ge", 0.2316, 0.7369, 0.4691], ["Ge", 0.5367, 0.0152, 0.4692], ["Ge", 0.7163, 0.2442, 0.4818], ["Ge", 0.5256, 0.5216, 0.4751], ["Ge", 0.7271, 0.7514, 0.4796], ["Ge", 0.1266, 0.3742, 0.4205], ["Sn", 0.3753, 0.1208, 0.4241], ["Ge", 0.125, 0.8852, 0.4257], ["Sn", 0.3819, 0.6269, 0.4226], ["Ge", 0.6239, 0.3748, 0.4263], ["Sn", 0.8742, 0.1379, 0.4303], ["Ge", 0.6349, 0.8757, 0.4214], ["Sn", 0.8756, 0.6276, 0.4311], ["Ge", 0.0001, 0.2549, 0.3752], ["Ge", 0.2474, 0.9939, 0.3747], ["Ge", 0.0017, 0.7567, 0.3783], ["Ge", 0.2506, 0.4964, 0.3745], ["Ge", 0.5028, 0.2558, 0.3762], ["Ge", 0.7564, 0.0023, 0.3763], ["Ge", 0.5071, 0.758, 0.3742], ["Ge", 0.748, 0.4981, 0.3782], ["Ge", 0.125, 0.125, 0.3289], ["Ge", 0.375, 0.375, 0.3289], ["Ge", 0.125, 0.625, 0.3289], ["Ge", 0.375, 0.875, 0.3289], ["Ge", 0.625, 0.125, 0.3289], ["Ge", 0.875, 0.375, 0.3289], ["Ge", 0.625, 0.625, 0.3289], ["Ge", 0.875, 0.875, 0.3289], ["Ge", 0.0041, 0.9959, 0.2837], ["Ge", 0.2459, 0.2541, 0.2837], ["Ge", 0.0041, 0.4959, 0.2837], ["Ge", 0.2459, 0.7541, 0.2837], ["Ge", 0.5041, 0.9959, 0.2837], ["Ge", 0.7459, 0.2541, 0.2837], ["Ge", 0.5041, 0.4959, 0.2837], ["Ge", 0.7459, 0.7541, 0.2837], ["Ge", 0.125, 0.375, 0.2354], ["Sn", 0.375, 0.125, 0.2354], ["Ge", 0.125, 0.875, 0.2354], ["Sn", 0.375, 0.625, 0.2354], ["Ge", 0.625, 0.375, 0.2354], ["Sn", 0.875, 0.125, 0.2354], ["Ge", 0.625, 0.875, 0.2354], ["Sn", 0.875, 0.625, 0.2354], ["Ge", 0.0041, 0.2541, 0.1871], ["Ge", 0.2459, 0.9959, 0.1871], ["Ge", 0.0041, 0.7541, 0.1871], ["Ge", 0.2459, 0.4959, 0.1871], ["Ge", 0.5041, 0.2541, 0.1871], ["Ge", 0.7459, 0.9959, 0.1871], ["Ge", 0.5041, 0.7541, 0.1871], ["Ge", 0.7459, 0.4959, 0.1871], ["Ge", 0.125, 0.125, 0.1419], ["Ge", 0.375, 0.375, 0.1419], ["Ge", 0.125, 0.625, 0.1419], ["Ge", 0.375, 0.875, 0.1419], ["Ge", 0.625, 0.125, 0.1419], ["Ge", 0.875, 0.375, 0.1419], ["Ge", 0.625, 0.625, 0.1419], ["Ge", 0.875, 0.875, 0.1419], ["Ge", 0.002, 0.9923, 0.0962], ["Ge", 0.2415, 0.2599, 0.0942], ["Ge", 0.994, 0.5032, 0.0959], ["Ge", 0.2512, 0.7521, 0.0966], ["Ge", 0.4947, 0.0033, 0.0969], ["Ge", 0.7473, 0.2493, 0.0975], ["Ge", 0.5083, 0.4886, 0.0927], ["Ge", 0.7424, 0.7543, 0.0941], ["Ge", 0.1076, 0.3775, 0.0472], ["Sn", 0.369, 0.13, 0.0451], ["Ge", 0.1171, 0.8623, 0.0506], ["Sn", 0.3656, 0.6117, 0.0441], ["Ge", 0.6298, 0.3584, 0.046], ["Sn", 0.8675, 0.1153, 0.048], ["Ge", 0.6147, 0.8815, 0.0498], ["Sn", 0.8635, 0.6228, 0.0422], ["Ge", 0.9676, 0.269, 0.0006], ["Ge", 0.2469, 0.9727, 0.0047], ["Ge", 0.0354, 0.7156, 0.999], ["Ge", 0.1846, 0.5348, 0.0009], ["Ge", 0.5342, 0.2146, 0.9956], ["Ge", 0.7241, 0.0005, 0.9978], ["Ge", 0.4834, 0.8166, 0.9898], ["Ge", 0.7633, 0.4582, 0.9957], ["O", 0.1278, 0.2663, 0.8111], ["O", 0.4393, 0.4953, 0.9013], ["O", 0.7311, 0.3465, 0.7942], ["O", 0.2371, 0.5073, 0.5672], ["O", 0.7943, 0.722, 0.7045], ["N", 0.4824, 0.4909, 0.5303], ["O", 0.3697, 0.8649, 0.7514], ["Ti", 0.3577, 0.3526, 0.9197], ["N", 0.1375, 0.1388, 0.5042], ["Ti", 0.1738, 0.1062, 0.6734], ["N", 0.1532, 0.6858, 0.7996], ["Ti", 0.2677, 0.8666, 0.7], ["O", 0.3893, 0.7599, 0.6793], ["O", 0.1927, 0.2936, 0.5676], ["Ti", 0.8093, 0.5023, 0.808], ["Ti", 0.7823, 0.3775, 0.581], ["O", 0.7658, 0.8808, 0.8128], ["O", 0.2328, 0.0152, 0.7278], ["Ti", 0.7007, 0.104, 0.7332], ["O", 0.6134, 0.4458, 0.6018], ["N", 0.9842, 0.8502, 0.8513], ["Ti", 0.8046, 0.3882, 0.9088], ["Ti", 0.5379, 0.3198, 0.6306], ["Ti", 0.5554, 0.6709, 0.7974], ["Ti", 0.5727, 0.8629, 0.5583], ["O", 0.5375, 0.1566, 0.6342], ["O", 0.2556, 0.5001, 0.674], ["O", 0.1386, 0.7814, 0.7034], ["Ti", 0.8506, 0.7563, 0.8282], ["Ti", 0.4321, 0.1552, 0.8405], ["Ti", 0.9875, 0.2905, 0.8344], ["N", 0.7428, 0.3268, 0.5291], ["Ti", 0.1423, 0.1371, 0.9269], ["O", 0.0882, 0.4942, 0.6276], ["Ti", 0.0781, 0.8414, 0.804], ["O", 0.776, 0.8915, 0.9624], ["O", 0.979, 0.3628, 0.6953], ["O", 0.2352, 0.2614, 0.9337], ["O", 0.8787, 0.1703, 0.8324], ["O", 0.1996, 0.4809, 0.8262], ["O", 0.2025, 0.9597, 0.5561], ["Ti", 0.4971, 0.6967, 0.6427], ["O", 0.4666, 0.3727, 0.6789], ["O", 0.5937, 0.9916, 0.5898], ["O", 0.4228, 0.9777, 0.6781], ["O", 0.5879, 0.9643, 0.748], ["O", 0.0783, 0.1095, 0.8728], ["Ti", 0.61, 0.56, 0.5618], ["O", 0.6368, 0.6286, 0.4984], ["Ti", 0.075, 0.4005, 0.5761], ["O", 0.1107, 0.1291, 0.6179], ["O", 0.776, 0.4883, 0.8625], ["O", 0.4509, 0.6624, 0.983], ["O", 0.2142, 0.9253, 0.8155], ["O", 0.4234, 0.3243, 0.5917], ["Ti", 0.8624, 0.685, 0.6015], ["N", 0.3823, 0.3502, 0.763], ["O", 0.5972, 0.5984, 0.6713], ["O", 0.2068, 0.0101, 0.9517], ["O", 0.7912, 0.8244, 0.6184], ["Ti", 0.9548, 0.7375, 0.713], ["Ti", 0.5464, 0.3449, 0.7651], ["Ti", 0.7149, 0.2239, 0.8304], ["O", 0.7852, 0.4811, 0.7279], ["O", 0.1894, 0.7349, 0.6096], ["O", 0.3084, 0.1572, 0.8034], ["O", 0.5464, 0.2545, 0.82], ["Ti", 0.5063, 0.8673, 0.7166], ["Ti", 0.267, 0.3311, 0.8081], ["Ti", 0.3098, 0.999, 0.7818], ["O", 0.2937, 0.7607, 0.5206], ["Ti", 0.0886, 0.4729, 0.6926], ["O", 0.3493, 0.3082, 0.8604], ["O", 0.1675, 0.4332, 0.743], ["O", 0.9394, 0.6039, 0.8155], ["O", 0.0262, 0.4526, 0.5236], ["Ti", 0.8808, 0.9127, 0.5616], ["O", 0.6894, 0.0956, 0.7951], ["O", 0.4312, 0.1044, 0.8979], ["O", 0.2516, 0.2433, 0.6864], ["O", 0.9758, 0.6953, 0.645], ["O", 0.7085, 0.4866, 0.9439], ["O", 0.8813, 0.0016, 0.8992], ["Ti", 0.074, 0.5444, 0.7854], ["Ti", 0.2739, 0.835, 0.5705], ["O", 0.6362, 0.0141, 0.8702], ["O", 0.9561, 0.3583, 0.8849], ["O", 0.7198, 0.2687, 0.8875], ["O", 0.5782, 0.5039, 0.7597], ["O", 0.8039, 0.7459, 0.8842], ["O", 0.4213, 0.8641, 0.5949], ["O", 0.5679, 0.7246, 0.7425], ["Ti", 0.2381, 0.5789, 0.6195], ["O", 0.8089, 0.0474, 0.5796], ["Ti", 0.9369, 0.0369, 0.7347], ["O", 0.9529, 0.7862, 0.7676], ["O", 0.4115, 0.6156, 0.8108], ["O", 0.0202, 0.5879, 0.7262], ["Ti", 0.7001, 0.108, 0.6151], ["O", 0.3248, 0.3236, 0.4979], ["O", 0.9521, 0.8871, 0.6847], ["O", 0.0053, 0.0024, 0.7868], ["N", 0.6151, 0.094, 0.9694], ["O", 0.275, 0.4899, 0.9537], ["O", 0.4699, 0.2993, 0.9537], ["O", 0.7221, 0.0418, 0.6669], ["Ti", 0.3474, 0.3968, 0.549], ["O", 0.0028, 0.9158, 0.6001], ["Ti", 0.3231, 0.3717, 0.7057], ["Ti", 0.2701, 0.6251, 0.8337], ["O", 0.0409, 0.1083, 0.6984], ["Ti", 0.1939, 0.1252, 0.5707], ["O", 0.7984, 0.9567, 0.7302], ["O", 0.9181, 0.7438, 0.5553], ["O", 0.9968, 0.7847, 0.9503], ["O", 0.7255, 0.6423, 0.7977], ["O", 0.6065, 0.235, 0.7292], ["Ti", 0.6749, 0.5956, 0.7214], ["N", 0.9478, 0.3987, 0.789], ["O", 0.5092, 0.8727, 0.938], ["O", 0.498, 0.9142, 0.5112], ["Ti", 0.7616, 0.8752, 0.6758], ["O", 0.2004, 0.9411, 0.651], ["O", 0.7148, 0.2668, 0.621], ["O", 0.7197, 0.8411, 0.5283], ["O", 0.397, 0.6006, 0.6172], ["O", 0.1298, 0.6314, 0.4843], ["O", 0.3354, 0.102, 0.5976], ["O", 0.4563, 0.0134, 0.8144], ["Ti", 0.9592, 0.0279, 0.85], ["Ti", 0.0692, 0.8379, 0.6415], ["O", 0.9364, 0.3432, 0.5907], ["O", 0.6073, 0.8322, 0.6686], ["Ti", 0.5494, 0.0178, 0.9179], ["O", 0.625, 0.1211, 0.4952], ["O", 0.2863, 0.6777, 0.8909], ["O", 0.5546, 0.8025, 0.826], ["O", 0.5805, 0.7065, 0.5846], ["N", 0.8452, 0.1762, 0.7373], ["O", 0.3361, 0.8473, 1.0], ["O", 0.7827, 0.5543, 0.5783], ["Ti", 0.4484, 0.024, 0.6233], ["Ti", 0.879, 0.851, 0.918], ["N", 0.8702, 0.3605, 0.9718], ["Ti", 0.3724, 0.6035, 0.9296], ["O", 0.9548, 0.9593, 0.5141], ["Ti", 0.6229, 0.9468, 0.8148], ["Ti", 0.8723, 0.3437, 0.7381], ["O", 0.0295, 0.1729, 0.963]]}, "structure_after_r2scan": {"lattice_angstrom": [[11.592, 0.0, 0.0], [0.0, 11.592, 0.0], [0.0, 0.0, 30.983]], "sites_fractional": [["Ge", 0.0468, 0.0383, 0.475], ["Ge", 0.2246, 0.237, 0.4682], ["Ge", 0.043, 0.5142, 0.4723], ["Ge", 0.2331, 0.7402, 0.4664], ["Ge", 0.5407, 0.017, 0.4668], ["Ge", 0.7212, 0.2457, 0.477], ["Ge", 0.528, 0.5212, 0.4712], ["Ge", 0.7288, 0.7507, 0.4758], ["Ge", 0.1267, 0.375, 0.4199], ["Sn", 0.3765, 0.1234, 0.4244], ["Ge", 0.1292, 0.8892, 0.4244], ["Sn", 0.3821, 0.6288, 0.4216], ["Ge", 0.6258, 0.3752, 0.424], ["Sn", 0.88, 0.1362, 0.4303], ["Ge", 0.6364, 0.8775, 0.4195], ["Sn", 0.8799, 0.6264, 0.4313], ["Ge", 0.0003, 0.2556, 0.3743], ["Ge", 0.251, 0.9966, 0.3736], ["Ge", 0.004, 0.7578, 0.3777], ["Ge", 0.2511, 0.4965, 0.3737], ["Ge", 0.503, 0.2562, 0.375], ["Ge", 0.7595, 0.0036, 0.3753], ["Ge", 0.508, 0.7591, 0.373], ["Ge", 0.7498, 0.4997, 0.3771], ["Ge", 0.125, 0.125, 0.3289], ["Ge", 0.375, 0.375, 0.3289], ["Ge", 0.125, 0.625, 0.3289], ["Ge", 0.375, 0.875, 0.3289], ["Ge", 0.625, 0.125, 0.3289], ["Ge", 0.875, 0.375, 0.3289], ["Ge", 0.625, 0.625, 0.3289], ["Ge", 0.875, 0.875, 0.3289], ["Ge", 0.0041, 0.9959, 0.2837], ["Ge", 0.2459, 0.2541, 0.2837], ["Ge", 0.0041, 0.4959, 0.2837], ["Ge", 0.2459, 0.7541, 0.2837], ["Ge", 0.5041, 0.9959, 0.2837], ["Ge", 0.7459, 0.2541, 0.2837], ["Ge", 0.5041, 0.4959, 0.2837], ["Ge", 0.7459, 0.7541, 0.2837], ["Ge", 0.125, 0.375, 0.2354], ["Sn", 0.375, 0.125, 0.2354], ["Ge", 0.125, 0.875, 0.2354], ["Sn", 0.375, 0.625, 0.2354], ["Ge", 0.625, 0.375, 0.2354], ["Sn", 0.875, 0.125, 0.2354], ["Ge", 0.625, 0.875, 0.2354], ["Sn", 0.875, 0.625, 0.2354], ["Ge", 0.0041, 0.2541, 0.1871], ["Ge", 0.2459, 0.9959, 0.1871], ["Ge", 0.0041, 0.7541, 0.1871], ["Ge", 0.2459, 0.4959, 0.1871], ["Ge", 0.5041, 0.2541, 0.1871], ["Ge", 0.7459, 0.9959, 0.1871], ["Ge", 0.5041, 0.7541, 0.1871], ["Ge", 0.7459, 0.4959, 0.1871], ["Ge", 0.125, 0.125, 0.1419], ["Ge", 0.375, 0.375, 0.1419], ["Ge", 0.125, 0.625, 0.1419], ["Ge", 0.375, 0.875, 0.1419], ["Ge", 0.625, 0.125, 0.1419], ["Ge", 0.875, 0.375, 0.1419], ["Ge", 0.625, 0.625, 0.1419], ["Ge", 0.875, 0.875, 0.1419], ["Ge", 0.0006, 0.9929, 0.0963], ["Ge", 0.2431, 0.2595, 0.0944], ["Ge", 0.9946, 0.5017, 0.0957], ["Ge", 0.2512, 0.7534, 0.0967], ["Ge", 0.494, 0.0039, 0.0969], ["Ge", 0.7473, 0.2488, 0.097], ["Ge", 0.509, 0.4886, 0.0927], ["Ge", 0.7428, 0.7534, 0.0943], ["Ge", 0.1103, 0.3767, 0.0472], ["Sn", 0.3692, 0.1308, 0.044], ["Ge", 0.1172, 0.8637, 0.0509], ["Sn", 0.3637, 0.6103, 0.0449], ["Ge", 0.6303, 0.3586, 0.045], ["Sn", 0.8674, 0.1153, 0.047], ["Ge", 0.6116, 0.8784, 0.0508], ["Sn", 0.8637, 0.6222, 0.0419], ["Ge", 0.973, 0.2666, 0.0012], ["Ge", 0.249, 0.9712, 0.0052], ["Ge", 0.0374, 0.7157, 0.0007], ["Ge", 0.1851, 0.5353, 0.0009], ["Ge", 0.5314, 0.2172, 0.9939], ["Ge", 0.7171, 0.001, 0.9996], ["Ge", 0.4845, 0.8138, 0.9901], ["Ge", 0.7677, 0.4552, 0.9961], ["O", 0.1406, 0.26, 0.8146], ["O", 0.4339, 0.4974, 0.8995], ["O", 0.7431, 0.3411, 0.7958], ["O", 0.2492, 0.5048, 0.5696], ["O", 0.81, 0.7107, 0.7035], ["N", 0.4891, 0.4909, 0.527], ["O", 0.3838, 0.8597, 0.7492], ["Ti", 0.3581, 0.3506, 0.9152], ["N", 0.142, 0.1401, 0.5038], ["Ti", 0.1859, 0.1002, 0.671], ["N", 0.1713, 0.6804, 0.7993], ["Ti", 0.2832, 0.8596, 0.6975], ["O", 0.4058, 0.7525, 0.6778], ["O", 0.2011, 0.29, 0.5677], ["Ti", 0.8237, 0.4964, 0.8101], ["Ti", 0.7919, 0.3763, 0.5763], ["O", 0.7847, 0.8827, 0.8146], ["O", 0.2509, 0.0104, 0.7242], ["Ti", 0.7112, 0.0962, 0.7332], ["O", 0.6242, 0.4404, 0.596], ["N", 0.0026, 0.8421, 0.8488], ["Ti", 0.8128, 0.3835, 0.9101], ["Ti", 0.5524, 0.3091, 0.6227], ["Ti", 0.5714, 0.6631, 0.7959], ["Ti", 0.5791, 0.8577, 0.5553], ["O", 0.5521, 0.1474, 0.6306], ["O", 0.2744, 0.4927, 0.6792], ["O", 0.1531, 0.774, 0.701], ["Ti", 0.8658, 0.7542, 0.8292], ["Ti", 0.437, 0.1559, 0.8383], ["Ti", 0.9982, 0.2818, 0.8366], ["N", 0.7546, 0.3324, 0.5234], ["Ti", 0.1454, 0.1336, 0.9266], ["O", 0.11, 0.4811, 0.6321], ["Ti", 0.0935, 0.8372, 0.8012], ["O", 0.7689, 0.8913, 0.9639], ["O", 0.0002, 0.3472, 0.6986], ["O", 0.2348, 0.261, 0.9299], ["O", 0.888, 0.1624, 0.8325], ["O", 0.2117, 0.4801, 0.8288], ["O", 0.2128, 0.9591, 0.5536], ["Ti", 0.5147, 0.6827, 0.6429], ["O", 0.4849, 0.3599, 0.6719], ["O", 0.606, 0.9818, 0.5879], ["O", 0.4399, 0.9684, 0.6759], ["O", 0.6024, 0.9583, 0.7465], ["O", 0.0826, 0.0996, 0.8727], ["Ti", 0.6203, 0.5582, 0.5575], ["O", 0.6398, 0.6269, 0.4944], ["Ti", 0.0887, 0.399, 0.577], ["O", 0.116, 0.1235, 0.6162], ["O", 0.785, 0.4865, 0.864], ["O", 0.4517, 0.6603, 0.9831], ["O", 0.2279, 0.9226, 0.812], ["O", 0.439, 0.3103, 0.5834], ["Ti", 0.8757, 0.6781, 0.599], ["N", 0.4033, 0.3448, 0.7598], ["O", 0.6167, 0.5863, 0.6708], ["O", 0.2147, 0.01, 0.9516], ["O", 0.8053, 0.8157, 0.6162], ["Ti", 0.9704, 0.7254, 0.7111], ["Ti", 0.565, 0.3395, 0.7661], ["Ti", 0.7266, 0.2179, 0.8317], ["O", 0.8013, 0.4693, 0.7266], ["O", 0.2042, 0.7283, 0.6092], ["O", 0.3191, 0.1558, 0.7981], ["O", 0.5588, 0.2482, 0.8203], ["Ti", 0.521, 0.8585, 0.7158], ["Ti", 0.2704, 0.3344, 0.8014], ["Ti", 0.3249, 0.9975, 0.7789], ["O", 0.2979, 0.7567, 0.5183], ["Ti", 0.1109, 0.4559, 0.6968], ["O", 0.3575, 0.3075, 0.8566], ["O", 0.1832, 0.42, 0.7506], ["O", 0.9539, 0.5976, 0.8174], ["O", 0.0462, 0.4577, 0.5245], ["Ti", 0.8956, 0.9038, 0.5594], ["O", 0.7006, 0.0907, 0.7949], ["O", 0.4349, 0.1011, 0.8955], ["O", 0.2595, 0.2401, 0.6848], ["O", 0.9901, 0.6854, 0.6423], ["O", 0.7129, 0.4806, 0.9439], ["O", 0.8875, 0.9909, 0.899], ["Ti", 0.0892, 0.5425, 0.788], ["Ti", 0.2807, 0.8318, 0.5682], ["O", 0.6435, 0.0078, 0.871], ["O", 0.9648, 0.3498, 0.8867], ["O", 0.7309, 0.2624, 0.8887], ["O", 0.5966, 0.499, 0.7603], ["O", 0.8136, 0.7432, 0.8846], ["O", 0.4275, 0.8639, 0.5907], ["O", 0.5809, 0.7153, 0.741], ["Ti", 0.2519, 0.573, 0.6222], ["O", 0.8199, 0.0381, 0.5763], ["Ti", 0.9483, 0.0297, 0.7339], ["O", 0.9694, 0.7764, 0.7656], ["O", 0.4268, 0.6114, 0.8104], ["O", 0.0401, 0.576, 0.7263], ["Ti", 0.7139, 0.0985, 0.6121], ["O", 0.3205, 0.3355, 0.495], ["O", 0.9623, 0.8739, 0.6826], ["O", 0.0155, 0.9961, 0.7862], ["N", 0.6119, 0.0936, 0.969], ["O", 0.2687, 0.491, 0.9522], ["O", 0.469, 0.2989, 0.9508], ["O", 0.7382, 0.0331, 0.6642], ["Ti", 0.3578, 0.3986, 0.5461], ["O", 0.0166, 0.908, 0.5981], ["Ti", 0.3504, 0.3602, 0.7018], ["Ti", 0.287, 0.6219, 0.8348], ["O", 0.0533, 0.0947, 0.6965], ["Ti", 0.2021, 0.1221, 0.57], ["O", 0.8115, 0.9487, 0.7288], ["O", 0.93, 0.7369, 0.5523], ["O", 0.9972, 0.7855, 0.9524], ["O", 0.743, 0.637, 0.7955], ["O", 0.6225, 0.2299, 0.7292], ["Ti", 0.6953, 0.5868, 0.7212], ["N", 0.9586, 0.3899, 0.7911], ["O", 0.5118, 0.8714, 0.9387], ["O", 0.5059, 0.9142, 0.5088], ["Ti", 0.7764, 0.8683, 0.674], ["O", 0.212, 0.9342, 0.6492], ["O", 0.7247, 0.2592, 0.6138], ["O", 0.7265, 0.8334, 0.5258], ["O", 0.4118, 0.5845, 0.6197], ["O", 0.1207, 0.6441, 0.4791], ["O", 0.3392, 0.0977, 0.6012], ["O", 0.4685, 0.013, 0.8124], ["Ti", 0.9661, 0.0158, 0.8494], ["Ti", 0.0822, 0.8303, 0.64], ["O", 0.9461, 0.3478, 0.5895], ["O", 0.624, 0.8222, 0.6678], ["Ti", 0.5503, 0.0157, 0.9176], ["O", 0.6268, 0.1255, 0.4921], ["O", 0.2931, 0.6839, 0.8907], ["O", 0.5722, 0.7976, 0.8235], ["O", 0.5861, 0.7009, 0.5835], ["N", 0.858, 0.1675, 0.7368], ["O", 0.3377, 0.846, 0.9997], ["O", 0.7913, 0.5532, 0.5744], ["Ti", 0.4588, 0.0165, 0.6214], ["Ti", 0.8741, 0.8479, 0.9222], ["N", 0.8761, 0.3589, 0.9724], ["Ti", 0.3698, 0.6031, 0.9303], ["O", 0.9669, 0.9518, 0.5118], ["Ti", 0.6363, 0.9438, 0.8156], ["Ti", 0.8878, 0.334, 0.7393], ["O", 0.0345, 0.169, 0.9635]]}, "definitions": "The barrier for holes is the channel's valence edge less the insulator's, and that for electrons is the insulator's conduction edge less the channel's. By our own rule, the glass's valence edge passes over one filled level for every 20 anions, which in oxides usually puts it 0.2 to 0.7 eV under the highest, and with nitrogen can put it further. Its conduction edge passes over up to as many empty levels that are spread over fewer than ten atoms.", "notes_on_the_results": {"caveats": ["The channel has next to no gap in this calculation, and any that the real one has would lower the barrier for electrons."]}, "run_times": ["r²SCAN and HSE06 on the channel's crystal in our DFT code (8 atoms): 55 s on 16 vCPUs (Intel Xeon).", "melt, quench and vibrations of the glass with PET-MAD, 6 runs (105 atoms): 2,280 to 2,873 s each on 4 vCPUs (AMD EPYC).", "r²SCAN relaxation of the glass in our DFT code, 6 runs (105 atoms): 161 to 489 s each on 16 vCPUs (AMD EPYC).", "levels of the glass in our DFT code, once with HSE06 and twice with dielectric-dependent PBE0, 6 runs (105 atoms): 326 to 529 s each on 16 vCPUs (AMD EPYC, Intel Xeon).", "melt and quench of the insulator on the channel with PET-MAD, 10 runs (237 atoms): 1,225 to 3,063 s each on 16 vCPUs (AMD EPYC).", "r²SCAN relaxation of the stack in our DFT code, 10 runs (237 atoms): 334 to 935 s each on 16 vCPUs (AMD EPYC, Intel Xeon)."]}